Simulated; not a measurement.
{"formula": "La4Cu3Al", "space_group": "Pmm2", "property": "relaxed structure and formation energy", "method": {"name": "r²SCAN", "program": "dft", "known_error": "On alloys and other crystals with few anions or none in our tests, it missed measured formation enthalpies by 0.05 eV per atom and volumes by 1.5% on average. Its competing phases and elements may have used any of our builds. Put on one zero, their energies agreed within 0.13 meV per atom in nine of ten, but about one magnetic run in fifty ended in another state."}, "notes": ["DFT took every step of the relaxation. No distortion of lower symmetry was looked for, except any that an order of spins or orbitals brings, so the crystal may be unstable against one.", "The hull is built from a list of measured and predicted phases of these elements, in the same method. Most of those were relaxed by a learned potential and then loosely by DFT, which in a few left the potential's cell as it was.", "In our tests the cohesive energies of 22 transition metals missed by 0.4 eV per atom on average, and a compound carries its elements' errors in proportion.", "The states at the Fermi level are averaged over about 0.1 eV.", "A label such as La1 counts that element's sites, in the structure's order.", "The formation energy is relative to double hcp La, fcc Cu and fcc Al.", "Our list of phases has no other structure of this formula, so none was compared."], "caution": "Some of these results are doubtful; see the notes after them.", "values": {"formation_energy_eV_per_atom": -0.179, "energy_above_hull_meV_per_atom": 59, "cohesive_energy_eV_per_atom": 4.05, "band_gap_eV": 0.0, "states_at_fermi_level_per_eV_per_atom": 0.93, "unenhanced_sommerfeld_coefficient_mJ_per_K2_per_mol_of_atoms": 2.19, "density_g_per_cm3": 6.17, "volume_Å3_per_atom": 26.0, "magnetic_order": "antiferromagnetic", "kind_of_order_is_decided_in_this_method": false, "net_moment_μB_per_formula_unit": 0.0, "dimensions_of_bonding": 3, "is_polar": true, "nearest_neighbours_Å": {"Cu–Cu": 2.65, "Cu–Al": 2.67, "La–Cu": 2.99, "La–Al": 3.18}, "neighbours": {"La1": "3 Cu (2 at 3.11 and 1 at 3.36 Å), 4 Al at 3.18 Å and 6 La (4 at 3.91 and 2 at 3.96 Å)", "La2": "2 Al at 3.20 Å, 5 Cu (4 at 3.22 and 1 at 3.30 Å) and 6 La (4 at 3.85 and 2 at 3.96 Å)", "La3": "7 Cu (2 at 3.00, 4 at 3.15 and 1 at 3.51 Å) and 8 La (4 at 3.85, 2 at 3.87 and 2 at 3.96 Å)", "La4": "6 Cu (2 at 2.99 and 4 at 3.14 Å), 1 Al at 3.49 Å and 8 La (2 at 3.87, 4 at 3.91 and 2 at 3.96 Å)", "Cu1 and Cu2": "2 Cu at 2.65 Å (118° apart) and 7 La at 2.99 to 3.36 Å", "Cu3": "2 Al at 2.67 Å (117° apart) and 7 La (2 at 3.11, 4 at 3.22 and 1 at 3.51 Å)", "Al": "2 Cu at 2.67 Å (117° apart) and 7 La (4 at 3.18, 2 at 3.20 and 1 at 3.49 Å)"}, "shortest_distances_of_other_pairs_Å": {"Al–Al": 3.96}, "lowest_mixture_of_other_formulas": [{"formula": "LaCu", "space_group": "Pnma", "share_of_atoms": 0.75, "formation_energy_eV_per_atom": -0.162, "structure_is_from": "the Materials Project"}, {"formula": "LaAl", "space_group": "Cmcm", "share_of_atoms": 0.25, "formation_energy_eV_per_atom": -0.466, "structure_is_from": "the Materials Project"}], "energy_above_that_mixture_meV_per_atom": 59, "lower_form_from_a_second_start": {"space_group": "Pmm2", "cell": {"a": 4.62, "b": 4.47, "c": 9.97}, "sites": [["La", "1a", 0, 0, 0], ["La", "1b", 0, 0.5, 0.3148], ["La", "1c", 0.5, 0, 0.4926], ["La", "1d", 0.5, 0.5, 0.7838], ["Cu", "1a", 0, 0, 0.6942], ["Cu", "1b", 0, 0.5, 0.5972], ["Cu", "1c", 0.5, 0, 0.2073], ["Al", "1d", 0.5, 0.5, 0.1013]]}}, "structure": {"cell": {"a": 3.964, "b": 4.552, "c": 11.528}, "sites": [["La", "1a", 0, 0, 0], ["La", "1b", 0, 0.5, 0.3043], ["La", "1c", 0.5, 0, 0.5123], ["La", "1d", 0.5, 0.5, 0.7842], ["Cu", "1a", 0, 0, 0.7081], ["Cu", "1b", 0, 0.5, 0.5903], ["Cu", "1c", 0.5, 0, 0.2078], ["Al", "1d", 0.5, 0.5, 0.0867]], "relaxed_in": "r²SCAN", "before_relaxation": {"source": "a calculated one from the Alexandria database", "space_group": "Pmm2", "cell": {"a": 3.855, "b": 4.552, "c": 11.74}, "sites": [["La", "1a", 0, 0, 0], ["La", "1b", 0, 0.5, 0.3088], ["La", "1c", 0.5, 0, 0.5145], ["La", "1d", 0.5, 0.5, 0.7917], ["Cu", "1a", 0, 0, 0.7141], ["Cu", "1b", 0, 0.5, 0.5925], ["Cu", "1c", 0.5, 0, 0.2145], ["Al", "1d", 0.5, 0.5, 0.0931]]}}, "notes_on_the_results": {"notes": ["A second start reached a lower form with another magnetic state, so the kind of order isn't decided.", "Started from a learned potential's guess instead, DFT relaxes the crystal into another form, with space group Pmm2 and 25.74 Å³ per atom, which is 34 meV per atom lower, and which the energy above the hull doesn't count. That form has no moments.", "Neighbours in that form: La1 has 3 Cu (1 at 3.05 and 2 at 3.10 Å), 4 Al at 3.37 Å and 6 La (2 at 3.85 and 4 at 3.87 Å). La2 has 5 Cu (1 at 2.82 and 4 at 3.39 Å), 2 Al at 3.14 Å and 6 La (4 at 3.67 and 2 at 3.85 Å). La3 has 7 Cu (1 at 2.84, 2 at 3.06 and 4 at 3.38 Å) and 6 La (2 at 3.66 and 4 at 3.67 Å). La4 has 6 Cu (2 at 2.97 and 4 at 3.34 Å), 1 Al at 3.17 Å and 6 La (2 at 3.66 and 4 at 3.87 Å). Cu1 has 2 Cu at 2.44 Å (133° apart) and 7 La (1 at 3.05, 2 at 3.06 and 4 at 3.34 Å). Cu2 has 2 Cu at 2.44 Å (133° apart) and 7 La (1 at 2.82, 2 at 2.97 and 4 at 3.38 Å). Cu3 has 2 Al at 2.47 Å (129° apart) and 7 La (1 at 2.84, 2 at 3.10 and 4 at 3.39 Å). Al has 2 Cu at 2.47 Å (129° apart) and 7 La (2 at 3.14, 1 at 3.17 and 4 at 3.37 Å).", "The other values and the later notes are of the crystal, and not of that form.", "The magnetic order is undecided, since the lowest states are too close to rank with confidence. DFT often gives a metal weak moments that the real one lacks, so this one's may not be real."]}, "run_times": {"relaxation_and_ground_state": ["The learned potential PET-MAD, first guess at the structure, which DFT may not use (8 atoms): 11 s on 4 vCPUs (Intel Xeon).", "r²SCAN single point, 16 runs (8 atoms): from 16 s (168 k-points, light settings) to 1.7 min (168 k-points, spin-polarised, light settings) on 4 vCPUs, summing to 12 min.", "r²SCAN single point, 10 runs (spin-polarised): from 33 s (16 atoms, 84 k-points, light settings) to 80 s (16 atoms, 96 k-points, light settings) on 16 vCPUs, summing to 9.8 min.", "r²SCAN relaxation, 5 runs (8 atoms): from 10 s (196 k-points, 2 steps) to 77 s (192 k-points, spin-polarised, 6 steps) on 16 vCPUs (AMD EPYC), summing to 3.2 min.", "r²SCAN single point with band energies (16 atoms, 252 k-points, bands at 114 k-points, spin-polarised): 3.4 min on 16 vCPUs (Intel Xeon).", "Together these used 5.1 vCPU-hours."]}}